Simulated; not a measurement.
{"formula": "KNaAmNbO5", "space_group": "P4/nmm", "property": "magnetic ordering temperature, exchange couplings and magnons", "method": {"name": "r²SCAN fit to collinear orders' energies, with a classical Monte Carlo", "program": "The DFT code and UppASD 6.0.2", "known_error": "Our tests had too few crystals with such spins to give its error."}, "notes": ["The couplings are from the energies of collinear orders, with the relaxed crystal held. 13 runs were made, in cells of up to 36 atoms. The k-meshes have 16 to 36 points.", "The Curie–Weiss temperature is much rougher than an ordering temperature, and can have the wrong sign where couplings compete.", "With the same couplings, quantum spins S would have mean-field and Curie–Weiss temperatures (S + 1)/S times as large as these classical ones.", "The remaining notes are on the crystal's structure and ground state.", "Nearly all the compounds of Am from which the hull is built are copies of like elements' compounds, so a missing competing phase is likelier than usual.", "A partly filled 5f shell has several states in r²SCAN, and a calculation can end in one that is up to 0.1 eV per atom above the lowest, with another gap and another ranking of the magnetic orders. In our tests against measurement, r²SCAN bound trivalent americium too weakly, by about 0.8 eV for each Am atom, and tetravalent by 0.4. So it can make americium divalent where it really isn't.", "The ground state's moments on americium are the spins alone, without the orbital moments that spin–orbit coupling brings. In trivalent americium, the usual kind, the orbital moment cancels the spin, so americium may really have no moment.", "r²SCAN puts the filled 5f levels of americium too high and the empty ones too low, so the real gap may be much wider than r²SCAN's, as it was by 1.5 to 2 eV in our tests of three dioxides.", "With spin–orbit coupling a gap in r²SCAN is usually too narrow, so it needn't be nearer the real one than the gap without.", "r²SCAN can choose the wrong magnetic order, or give one to a crystal that really has none."], "caution": "Some of these results are doubtful; see the notes after them.", "structure": {"origin_choice": 2, "cell": {"a": 5.707, "c": 8.228}, "sites": [["K", "2a", 0.75, 0.25, 0], ["Na", "2c", 0.25, 0.25, 0.2424], ["Am", "2b", 0.75, 0.25, 0.5], ["Nb", "2c", 0.25, 0.25, 0.7426], ["O", "2c", 0.25, 0.25, 0.9662], ["O", "8j", 0.019, 0.019, 0.671]], "relaxed_in": "r²SCAN", "starting_structure": "a guess, made by putting other elements into another crystal's structure, with its cell estimated from like compounds, by learned potentials and a fit to DFT's volumes"}, "values": {"neel_temperature_K": null}, "ground_state": {"method": "r²SCAN", "program": "dft", "energy_above_hull_meV_per_atom": 0, "magnetic_order": "antiferromagnetic"}, "notes_on_the_results": {"notes": ["Because of the f moments of Am, none of the figures below is given as a value.", "They are fitted to E = −Σ J e·e over pairs of unit vectors, so a positive J favours parallel spins. There are 4 couplings, out to 8.2 Å, which take in those of longer bonds. Of the couplings, 1 is too small to tell from none, and taken as none. The fit misses the energies by 0.00 meV per spin, where those energies span 4.8 meV per spin. The spins are Am 6.0 μB, by the orders' net moments. Spin–orbit coupling is left out, and the functional describes the f moments of Am badly, so what follows may be far from the truth.", "The chief couplings in meV, each with the first atom's number of such neighbours and how their spins lie: Am–Am −1.21 (4 at 4.04 Å, opposed), −0.28 (4 at 5.71 Å, parallel), 0.00 (4 at 8.07 Å, parallel).", "All of one atom's couplings add up to: Am +3.74 meV. In such a sum each counts as positive where it favours this order. In the model, parallel spins lie 4.8 meV per spin above this order, with the structure held.", "In the model this order is stable against every small turn, so no spiral, canting or other order lies lower.", "In a classical Monte Carlo (UppASD) it orders at 4.9 K, against 14 K in mean field. In one direction its order has next to no stiffness, since its layers or chains are hardly coupled or since couplings cancel, and a lone layer or chain of such spins never quite orders. So the Monte Carlo's figure is only an estimate: the temperature at which the order spreads across the finite sample that was simulated, or across one of its layers. Whether and where the real crystal orders would depend on its anisotropy and on quantum fluctuations, which are left out. The Curie–Weiss temperature is −23 K for these classical spins.", "Magnons, by UppASD's linear spin-wave theory without anisotropy: their band is 1.3 meV wide, and long waves travel at 0.52 km/s in the fastest direction. The long waves' speed in the slowest direction couldn't be settled."]}, "run_times": {"this_property": ["r²SCAN single point, 10 runs (spin-polarised): from 30 s (18 atoms, 36 k-points) to 2.1 min (36 atoms, 16 k-points) on 4 vCPUs (Intel Xeon), summing to 13 min.", "r²SCAN single point, 3 runs (36 atoms, spin-polarised): from 9 s (3×3×3 k-mesh) to 22 s (16 k-points) on 16 vCPUs, summing to 50 s.", "UppASD, classical Heisenberg Monte Carlo temperature scan with the model's ground state and spin waves (2 spins and 12 couplings per cell, supercells of some thousands of spins): 17 s on 16 vCPUs (Intel Xeon).", "Together these used 71 vCPU-minutes."]}}